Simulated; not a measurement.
{"formula": "Ti4Mo2Ge3C3", "space_group": "C2/c", "property": "electric field gradients and quadrupole couplings", "method": {"name": "r²SCAN", "program": "dft", "known_error": "In our tests on 74 crystals, 83 quadrupole couplings of various elements lay typically 10% from the measured ones, and within 25% four times in five, though small ones can be far off."}, "notes": ["The gradients are for atoms at rest. Vzz is the tensor's principal value of largest size. A coupling is the size of eQVzz/h, for the isotope's tabulated quadrupole moment Q (Stone, IAEA, INDC(NDS)-0833, 2021). A site's number counts its element's sites in the structure's order."], "caution": "Some of these results are doubtful; see the notes after them.", "values": {"sites": {"Ti1": {"Vzz_1e21_V_per_m2": -0.82, "asymmetry": 0.05, "Vzz_axis": "at 90° to its shortest bond (to C)", "isotope": "49Ti", "quadrupole_coupling_size_MHz": 4.87, "highest_NQR_line_MHz": 1.04}, "Ti2": {"Vzz_1e21_V_per_m2": -0.65, "asymmetry": 0.74, "Vzz_axis": "at 89° to its shortest bond (to C)", "isotope": "49Ti", "quadrupole_coupling_size_MHz": 3.89, "highest_NQR_line_MHz": 0.786}, "Mo": {"Vzz_1e21_V_per_m2": 1.34, "asymmetry": 0.48, "isotope": "95Mo", "quadrupole_coupling_size_MHz": 0.711, "highest_NQR_line_MHz": 0.205}, "Ge1": {"Vzz_1e21_V_per_m2": -18.1, "asymmetry": 0.12, "isotope": "73Ge", "quadrupole_coupling_size_MHz": 86.0, "highest_NQR_line_MHz": 14.3}, "Ge2": {"Vzz_1e21_V_per_m2": -18.6, "asymmetry": 0.1, "isotope": "73Ge", "quadrupole_coupling_size_MHz": 88.1, "highest_NQR_line_MHz": 14.7}, "C1": {"Vzz_1e21_V_per_m2": -0.41, "asymmetry": 0.51}, "C2": {"Vzz_1e21_V_per_m2": 0.32, "asymmetry": 0.26}}}, "structure": {"cell": {"a": 9.286, "b": 5.388, "c": 13.036, "beta": 103.77}, "sites": [["Ti", "8f", 0.1137, 0.0824, 0.0923], ["Ti", "8f", 0.2188, 0.0842, 0.4079], ["Mo", "8f", 0.0561, 0.415, 0.9138], ["Ge", "4e", 0, 0.9039, 0.25], ["Ge", "8f", 0.1613, 0.423, 0.2502], ["C", "4c", 0.25, 0.25, 0], ["C", "8f", 0.0855, 0.2436, 0.5]], "relaxed_in": "r²SCAN", "starting_structure": "a calculated one from the Open Quantum Materials Database"}, "ground_state": {"method": "r²SCAN", "program": "dft", "energy_above_hull_meV_per_atom": 37, "magnetic_order": "none"}, "notes_on_the_results": {"notes": ["At Mo, Ge1, Ge2, C1 and C2, a coarser mesh of k-points may change the gradient by up to a quarter, or by 0.04 × 10²¹ V/m² where it is small."]}, "run_times": {"this_property": ["r²SCAN single point with electric field gradients, 2 runs (24 atoms): 30 s (676 k-points) and 36 s (288 k-points) on 16 vCPUs."]}}